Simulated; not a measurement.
{"property": "formation energy and charge levels of a defect in a 2D semiconductor or insulator", "host": "monolayer MoTe₂ (2H)", "formula": "MoTe2", "defect": "Os on a site of Te", "symbol": "Os_Te", "series": ["Atoms on a site of Te, in monolayer MoTe₂, with what is put in changing", "Monolayers with Os on the site of an anion, with the host changing"], "method": "Plane-wave PAW DFT in our DFT code, on a free-standing monolayer that repeats only in its plane, with no symmetry and no vibrations. r²SCAN+rVV10 made 84 rough relaxations in a cell of 36 sites at one k-point, from different sites, remade bonds, random moves and net spins, and from the lowest neutral shapes among 120 relaxations in a learned potential. The search had no starts from the learned potential PET-MAD. In 3,051 other cases its starts gave a neutral form over 0.1 eV (4% of a typical gap) below the other first starts' in 1.0%, and such a form of another defect in 2.4%. That test covered only neutral states. r²SCAN+rVV10 relaxed the lowest few at each charge in the main cell of 108 sites at Γ, and HSE06, which has no dispersion here, relaxed the lowest few of those, and each charge's shape at the next. r²SCAN+rVV10 also tried HSE06's lowest. rev-vdW-DF2 relaxed only r²SCAN+rVV10's lowest, or failing that HSE06's. Each of these three functionals has its own lattice, which is held. Forces were brought under 0.025 eV/Å. The charges from −2 to +2 were tried. The screened hybrid is a single point on HSE06's structure. It is r²SCAN with a share of exact exchange that follows the sheet's calculated screening, from 5% at short range to 100% at long range. Spin–orbit coupling is only in the values that name it, which are single points with any moment along the normal. Each listed charge's lowest state in the main cell was tested by our DFT code's search for lower electronic states. A charged cell is corrected to a lone defect by our own form of the dielectric-slab correction (after Komsa and others, Phys. Rev. X 4, 031044), with r²SCAN+rVV10's static polarisabilities and the far atoms' potentials.", "lab_check_and_known_error": "This kind missed its lab check for levels, sites and ionisation energies, and passed it for the type of doping. The levels were measured by tunnelling in Mo and W dichalcogenides on substrates, while these sheets are free, and are themselves uncertain by 0.1 to 0.35 eV. With spin–orbit shifts added, HSE06's one-electron levels missed 21 measured depths by 0.30 eV on average (14% of the gap, against a mark of 10%), mostly by being shallower, and ordered 87% of clearly different pairs rightly. Its charge transition levels missed 12 by 0.29 eV (15%), the screened hybrid's by 0.27 (14%), and both ordered only 55% rightly. HSE06 had the measured type of doping in 24 of 26 cases, and the site, shape or spin in 10 of 14, some of them measured on thicker crystals, and two hosts' ionisation energies missed by 3% on average. Before doubtful measurements were set aside those were 25 of 29, 10 of 15 and, for three hosts, 6%. No formation energy was checked against a measurement. In r²SCAN+rVV10, and mostly in Mo and W dichalcogenides, a cell about twice as large moved formation energies and levels by 0.02 eV on average (under 1% of the mean energy or gap), though a shallow carrier's can move by 0.2. In that functional VASP repeated 49 formation energies to 0.02 eV on average (0.7% of their mean size), and 99 levels to under 0.01 eV (0.3% of the gap). In 59 cases from across this kind, a search with three times the starts found an HSE06 state that was over 0.1 eV lower (4% of a typical gap) at 10 of 195 charges, by up to 0.85 eV, though at none in a Mo or W dichalcogenide.", "definitions": "A defect counts as named while its guests stay near their sites and no other atom leaves its own by most of a bond. Other defects of the same atoms, such as swaps, weren't searched in full. Charge transition levels are thermodynamic, between the lowest shapes and spins found at each charge, and include the weakly screened energy of charging a sheet in vacuum. Of the band gaps, only the screened hybrid's and G₀W₀'s have that energy too, so a level just beyond another method's edge (a negative depth) can be inside a free sheet's gap. The screened hybrid's depths can be a few tenths of an eV too large, as its gap is mostly wider than G₀W₀'s and lacks spin–orbit coupling. A substrate or a dielectric would narrow the gap, and make donors and acceptors shallower. A carrier spreads over the cell if its mean weight on the outer half of the atoms is over 60% of that on all. A charge that is only such a carrier isn't counted, and a method that doesn't hold a charge has no value for its levels. A defect that is positive at mid-gap acts as a donor, and one that is negative as an acceptor, while a neutral one may still be a deep trap. There two charges are given where a level lies within 0.1 eV, and a neutral defect's spread carrier counts as given up. The screening length is 2π times the in-plane polarisability. One-electron levels are Kohn–Sham eigenvalues above that method's valence band, aligned by the far atoms with no charge correction. They're among the ten bands on either side of the last filled one, less those that spread over the cell. Without spin or spin–orbit coupling each holds two electrons. HSE06's solid reservoirs have r²SCAN+rVV10's cells, which are scaled to its own minimum unless they hold layers, chains or molecules. In a limit that is rich in one of the host's elements, the monolayer sets the other's, and no further compound is considered. A method in which the monolayer is unstable against its elements has no such limits. Heights count from the bent sheet, and nearest atoms are in Å from the defect's middle, with z along the normal. Moments are Hirshfeld's. A small v is a vacancy.", "notes": ["HSE06 suits metals poorly, so its formation energies that rest on metallic Os are less sure, though the levels don't rest on that. In HSE06, r²SCAN+rVV10 and rev-vdW-DF2 that metal has a cohesion of about 7.5, 8.6 and 8.7 eV an atom.", "In HSE06 the level to the charge +2 lies well inside the valence band, and isn't listed.", "In HSE06 the level to the charge -2 lies well inside the conduction band, and isn't listed.", "In HSE06 the charge +1 is stable over less than 0.15 eV, which is within the method's error."], "host_values": {"lattice_constants_Å": {"HSE06": [3.512], "r²SCAN+rVV10": [3.54], "rev-vdW-DF2": [3.538]}, "bonds_in_HSE06_Å": {"Mo–Te": [2.7]}, "band_gap_eV": {"HSE06": 1.57, "screened hybrid": 1.9, "r²SCAN+rVV10": 1.17, "rev-vdW-DF2": 1.11, "r²SCAN+rVV10 with spin–orbit coupling": 1.04, "G₀W₀ from r²SCAN, on HSE06's structure": 1.67}, "valence_band_from_the_vacuum_eV": {"HSE06": -5.22, "screened hybrid": -5.4, "r²SCAN+rVV10": -5.08, "rev-vdW-DF2": -5.08, "r²SCAN+rVV10 with spin–orbit coupling": -4.95}, "static_screening_length_in_r²SCAN+rVV10_Å": 67.6, "carriers_trapped_by_the_perfect_sheet": {"about": "In the same cells and methods, the sheet with no defect was searched for a pair of holes or of electrons that traps itself, from joined atoms and broken bonds, and in HSE06 for a single carrier, from a few distortions. A positive depth means that they are lower trapped than in the band, and a negative one that the state is metastable. No barrier to trapping was calculated, and none of this was checked against a measurement.", "states": [{"carriers": "an electron", "structure_in_HSE06": "No bond is made or broken. The largest moment is 0.78 μB, on Mo.", "transition": "(0/-1)", "below_the_conduction_band_eV": {"HSE06": -0.06, "screened hybrid": 0.02}}, {"carriers": "two electrons", "structure_in_HSE06": "No bond is made or broken. The largest moment is 0.80 μB, on Mo.", "transition": "(0/-2)", "below_the_conduction_band_eV": {"HSE06": -0.33, "screened hybrid": -0.24}}]}, "formation_energy_eV_per_formula_unit": {"HSE06": -1.0, "r²SCAN+rVV10": -0.66, "rev-vdW-DF2": -0.53}}, "formation_energy_when_neutral_eV": {"from hcp Os and solid Te (P3_121)": {"HSE06": 4.36, "r²SCAN+rVV10": 4.45, "rev-vdW-DF2": 4.13}, "on the two limits": "They are lower bounds, since a guest's own compounds with the host's elements may form first, which can raise them by several eV.", "Mo-rich, with Os from hcp Os": {"HSE06": 3.86, "r²SCAN+rVV10": 4.11, "rev-vdW-DF2": 3.86}, "Te-rich, with Os from hcp Os": {"HSE06": 4.36, "r²SCAN+rVV10": 4.45, "rev-vdW-DF2": 4.13}}, "charge_with_the_Fermi_level_at_mid_gap": {"HSE06": "0", "screened hybrid": "0", "r²SCAN+rVV10": "0", "rev-vdW-DF2": "0"}, "charges_stable_within_the_gap": {"HSE06": [1, 0, -1], "screened hybrid": [1, 0, -1]}, "charge_transition_levels": [{"transition": "(+1/0)", "from_the_vacuum_eV": {"HSE06": -5.12, "screened hybrid": -5.1, "r²SCAN+rVV10": -5.11, "rev-vdW-DF2": -5.22, "r²SCAN+rVV10 with spin–orbit coupling": -5.1}, "above_the_valence_band_eV": {"HSE06": 0.09, "screened hybrid": 0.3, "r²SCAN+rVV10": -0.04, "rev-vdW-DF2": -0.14, "r²SCAN+rVV10 with spin–orbit coupling": -0.15}, "below_the_conduction_band_eV": {"HSE06": 1.48, "screened hybrid": 1.6, "r²SCAN+rVV10": 1.21, "rev-vdW-DF2": 1.25, "r²SCAN+rVV10 with spin–orbit coupling": 1.19}}, {"transition": "(0/-1)", "from_the_vacuum_eV": {"HSE06": -4.21, "screened hybrid": -4.18, "r²SCAN+rVV10": -4.23, "rev-vdW-DF2": -4.19, "r²SCAN+rVV10 with spin–orbit coupling": -4.2}, "above_the_valence_band_eV": {"HSE06": 1.01, "screened hybrid": 1.22, "r²SCAN+rVV10": 0.84, "rev-vdW-DF2": 0.89, "r²SCAN+rVV10 with spin–orbit coupling": 0.75}, "below_the_conduction_band_eV": {"HSE06": 0.56, "screened hybrid": 0.68, "r²SCAN+rVV10": 0.33, "rev-vdW-DF2": 0.21, "r²SCAN+rVV10 with spin–orbit coupling": 0.29}}], "agreement_of_the_methods": "HSE06, r²SCAN+rVV10 and rev-vdW-DF2 agree on the sign of the formation energy from the elements, and span 0.32 eV, or 7% of the largest. HSE06, screened hybrid, r²SCAN+rVV10 and rev-vdW-DF2 agree on its charge at mid-gap. From the vacuum, the 4 functionals' (+1/0) levels span 0.12 eV, or 8% of HSE06's gap. From the vacuum, the 4 functionals' (0/-1) levels span 0.05 eV, or 3% of HSE06's gap.", "states": [{"charge": 1, "method": "HSE06", "net_spin_μB": 1, "structure": "One Os lies 0.73 Å inwards and 0.78 Å sideways from a site of Te, with 4 Mo at 2.38 (×2), 2.80 and 3.40 Å and 3 Te at 2.85 (×2) and 2.94 Å.", "largest_moments_μB": ["Os 0.91", "Mo -0.16", "Mo -0.16", "Te 0.14", "Mo 0.09", "Mo 0.09"], "Bader_charges_e": ["Os -0.44"], "one_electron_levels_in_the_gap_eV": {"HSE06": ["0.73: up, empty, 58% on Mo, 23% on Te, 19% on Os", "1.42: up, empty, 57% on Mo, 28% on Te, 15% on Os", "1.46: up, empty, 75% on Mo, 21% on Te", "0.73: down, empty, 38% on Mo, 31% on Os, 31% on Te", "1.06: down, empty, 51% on Mo, 27% on Os, 22% on Te", "1.50: down, empty, 57% on Mo, 29% on Te, 14% on Os", "1.54: down, empty, 60% on Mo, 25% on Te, 15% on Os"], "r²SCAN+rVV10 with spin–orbit coupling": ["0.21: empty", "0.38: empty", "0.55: empty", "0.92: empty", "0.97 (×2): empty", "1.01: empty"]}, "charge_correction_eV": 0.65, "nearest_atoms": ["Os 0.00 0.00 0.99", "Mo 0.87 -1.86 -0.22", "Mo -1.17 1.69 -0.22", "Mo 2.26 1.31 -0.01", "Te -0.97 -2.57 1.77", "Te -2.71 0.44 1.77", "Te 0.59 0.34 -1.88", "Te 4.03 0.31 1.75", "Te 2.28 3.34 1.75", "Mo -2.82 -1.63 0.00", "Te -1.11 3.48 1.75", "Te 2.46 -2.71 1.75", "Te -1.10 -2.69 -1.88", "Te -2.88 0.39 -1.88"], "next_states_found": [{"higher_by_eV": {"HSE06": 0.09}, "net_spin_μB": 3, "structure": "One Os lies 0.57 Å inwards from a site of Te, with 3 Mo at 2.53 Å and 1 Te at 2.92 Å."}, {"higher_by_eV": {"HSE06": 0.19}, "net_spin_μB": 1, "structure": "One Os lies 0.64 Å inwards and 0.69 Å sideways from a site of Te, with 4 Mo at 2.37 (×2), 2.70 and 3.49 Å and 3 Te at 2.90 (×2) and 3.10 Å."}]}, {"charge": 0, "method": "HSE06", "net_spin_μB": 0, "structure": "One Os lies 0.66 Å inwards and 0.82 Å sideways from a site of Te, with 4 Mo at 2.34 (×2), 2.83 and 3.37 Å and 3 Te at 2.83 (×2) and 3.11 Å.", "Bader_charges_e": ["Os -0.49"], "one_electron_levels_in_the_gap_eV": {"HSE06": ["0.04: filled, 51% on Mo, 31% on Te, 18% on Os", "1.10: empty, 57% on Mo, 24% on Os, 20% on Te"], "r²SCAN+rVV10 with spin–orbit coupling": ["0.62 (×2): empty"]}, "nearest_atoms": ["Os 0.00 0.00 1.05", "Mo 0.88 -1.76 -0.22", "Mo -1.09 1.64 -0.22", "Mo 2.26 1.31 -0.04", "Te -0.95 -2.56 1.81", "Te -2.69 0.46 1.81", "Te 0.65 0.37 -1.97", "Te 4.05 0.34 1.73", "Te 2.32 3.34 1.73", "Mo -2.78 -1.61 0.03", "Te -1.07 3.48 1.72", "Te 2.48 -2.66 1.72", "Te -1.07 -2.64 -1.86", "Te -2.83 0.39 -1.86"], "next_states_found": [{"higher_by_eV": {"HSE06": 0.14}, "net_spin_μB": 2, "structure": "One Os lies 0.71 Å inwards and 0.80 Å sideways from a site of Te, with 4 Mo at 2.39 (×2), 2.84 and 3.39 Å and 3 Te at 2.85 (×2) and 2.95 Å."}]}, {"charge": -1, "method": "HSE06", "net_spin_μB": 1, "structure": "One Os lies 0.68 Å inwards and 0.84 Å sideways from a site of Te, with 4 Mo at 2.34 (×2), 2.86 and 3.39 Å and 3 Te at 2.81 (×2) and 3.08 Å.", "largest_moments_μB": ["Mo 0.67", "Os 0.60", "Mo -0.16", "Mo -0.14", "Mo -0.14", "Mo -0.10", "Mo -0.10"], "Bader_charges_e": ["Os -0.49"], "one_electron_levels_in_the_gap_eV": {"HSE06": ["0.05: up, filled, 64% on Mo, 31% on Te, 5% on Os", "0.09: up, filled, 38% on Mo, 36% on Te, 26% on Os", "0.46: up, filled, 60% on Mo, 23% on Te, 16% on Os", "0.00: down, filled, 54% on Mo, 42% on Te, 5% on Os", "0.26: down, filled, 38% on Mo, 34% on Te, 28% on Os"], "r²SCAN+rVV10 with spin–orbit coupling": ["0.08: filled", "0.18: filled", "0.41: filled"]}, "charge_correction_eV": 0.65, "nearest_atoms": ["Os 0.00 0.00 1.03", "Mo 0.92 -1.76 -0.22", "Mo -1.06 1.68 -0.22", "Mo 2.30 1.33 -0.05", "Te -0.92 -2.54 1.80", "Te -2.67 0.47 1.80", "Te 0.66 0.38 -1.95", "Te 4.07 0.35 1.73", "Te 2.34 3.35 1.73", "Mo -2.80 -1.62 0.02", "Te -1.04 3.51 1.72", "Te 2.52 -2.66 1.71", "Te -1.05 -2.63 -1.85", "Te -2.81 0.41 -1.85"]}], "lowest_neutral_shapes_of_the_search": [{"method": "r²SCAN+rVV10, roughly, in the small cell", "above_the_lowest_eV": 0.0, "net_spin_μB": 0, "structure": "One Os lies 0.65 Å inwards and 0.83 Å sideways from a site of Te, with 4 Mo at 2.35 (×2), 2.85 and 3.41 Å and 3 Te at 2.88 (×2) and 3.13 Å."}, {"method": "r²SCAN+rVV10, roughly, in the small cell", "above_the_lowest_eV": 0.61, "net_spin_μB": 4, "structure": "One Os lies 0.67 Å inwards and 0.15 Å sideways from a site of Te, with 3 Mo at 2.48, 2.50 and 2.54 Å and 1 Te at 2.84 Å."}, {"method": "r²SCAN+rVV10, roughly, in the small cell", "above_the_lowest_eV": 0.65, "net_spin_μB": 2, "structure": "One Os lies 0.44 Å inwards from a site of Te, with 3 Mo at 2.46 and 2.49 (×2) Å and 1 Te at 3.23 Å."}], "run_times": ["r²SCAN+rVV10 single point in our DFT code (36 atoms): 14 s on 4 vCPUs (AMD EPYC).", "r²SCAN+rVV10 rough relaxations of the search, up to eight in turn, in our DFT code, 18 runs (36 atoms): 102 to 1,531 s each on 4 vCPUs (AMD EPYC 9755).", "relaxations with a learned potential, and not DFT (36 atoms): 5 s on one shared H100.", "r²SCAN+rVV10 single point in our DFT code, 6 runs (108 atoms): 46 to 360 s each on 16 vCPUs (AMD EPYC, AMD EPYC 9755, Intel Xeon 6975P-C).", "r²SCAN+rVV10 relaxation in our DFT code, 15 runs (108 atoms): 251 to 896 s each on 16 vCPUs (AMD EPYC 9755, Intel Xeon 6975P-C).", "HSE06 single point in our DFT code (108 atoms): 14 s on one H100.", "HSE06 relaxation in our DFT code, 14 runs (108 atoms): 16 to 84 s each on one H100.", "HSE06 search for a lower electronic state in our DFT code, 6 runs (108 atoms): 46 to 87 s each on one H100.", "screened hybrid single point in our DFT code (108 atoms): 43 s on one H200.", "screened hybrid single point with a search for a lower electronic state in our DFT code, 5 runs (108 atoms): 76 to 224 s each on one H100.", "rev-vdW-DF2 single point in our DFT code (108 atoms): 26 s on 16 vCPUs (AMD EPYC).", "rev-vdW-DF2 relaxation with a search for a lower electronic state in our DFT code, 5 runs (108 atoms): 173 to 493 s each on 16 vCPUs (AMD EPYC 9755, Intel Xeon 6975P-C).", "r²SCAN+rVV10 search for a lower electronic state in our DFT code, 2 runs (108 atoms): 1,002 to 1,138 s each on 16 vCPUs (AMD EPYC 9755).", "r²SCAN+rVV10 spin–orbit single point in our DFT code (108 atoms): 17 s on one H100.", "r²SCAN+rVV10 spin–orbit single point with a search for a lower electronic state in our DFT code, 4 runs (108 atoms): 31 to 73 s each on one H100.", "r²SCAN+rVV10 search for a lower electronic state in our DFT code, in which at least one calculation stopped for want of memory, 2 runs (108 atoms): 595 to 755 s each on 16 vCPUs (AMD EPYC 9755).", "r²SCAN+rVV10 search for a lower electronic state in our DFT code, 2 runs (108 atoms): 35 to 66 s each on one H100."]}